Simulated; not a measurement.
{"step": "B2* → 2 B*", "face": "Ir(111)", "about": "Part of a survey of atoms and small clusters of C, B, Si and P, some with N or O, which a precursor or co-reactant might leave in the thermal atomic layer deposition of Ir on itself. The slab was cut from the crystal at rev-vdW-DF2's lattice (a = 3.859 Å), and is 11.1 Å thick, with its lowest 67% of atoms held. In rev-vdW-DF2's tests of this slab with Cl, CO and an adatom, a finer k-mesh than the energies' moved an energy of adsorption by up to 0.02 eV (1.0%), a wider cell (where the site was the same) by 0.05 eV (2.3%), and more held layers by 0.06 eV (2.9%), where the percentages are of those energies' mean size.", "method": "Plane-wave PAW DFT in our DFT code. rev-vdW-DF2 made the structures and vibrations, from starts that learned potentials proposed, and r²SCAN+rVV10, optB88-vdW and RPBE are single points on those structures. optB88-vdW is close kin to rev-vdW-DF2, so their agreement shows little, and RPBE has no dispersion, so it binds large fragments too weakly. A star marks what is adsorbed. Each fragment is alone in its cell on a clean face, where a film that grows is crowded and rough. Energies are electronic, with no zero-point energy unless they say so. The slab is Ir96, with its lowest 64 atoms held, in a cell of 1.03 nm² by 25 Å, with a dipole correction. Its k-mesh is 2×2 shifted for structures and 3×3 shifted for energies, which are extrapolated from a Gaussian smearing of 0.2 eV. Each energy had a search for lower electronic states. rev-vdW-DF2's also tested for a magnet, and the other methods have spin only where it found one. Wavenumbers are with the slab held still, so by the reduced mass the stretch of a bond to one of its atoms is too low, by up to about half where that atom is much the lighter. Reactants and products are each at their lowest found, and apart, from runs that aren't among those timed here. Atoms count as bonded within 1.22 times the sum of their covalent radii plus 0.1 Å, and hollows of different stacking aren't told apart.", "search": "The learned potential PET-MAD began 18 scans and 40 guesses with the bonds half made, and refined the lowest, which it also tried at 24 other places. Another learned potential climbed from 32 copies of the lowest tops. DFT tried 1 of the lowest paths, and a lower one may exist. Moves between sites and conformers are taken to be faster than the step. One calculator jumped between all these structures, which is the likely cause of any warning on its trajectory's energy.", "known_errors": ["Against 15 barriers of small molecules on Ru, Rh, Ir and NiAl, derived from measurements (three are those of functionals that match molecular beams, one of them RPBE), the mean absolute error was 0.41 eV (46% of the mean size) in rev-vdW-DF2, 0.50 (55%) in r²SCAN+rVV10, 0.35 (39%) in optB88-vdW and 0.16 (18%) in RPBE. On average rev-vdW-DF2 put the 7 from the gas 0.56 eV (77%) too low, the 5 splittings on the surface 0.29 eV (31%) too low and the 3 recombinations 0.28 eV (22%) too high. In rev-vdW-DF2, 29 differences between them of over 0.2 eV (0.87 on average) were 58% off, and 86% had the right sign. So rev-vdW-DF2 missed our pass mark (0.2 eV and 25%, with differences under 50% off and 85% right in sign). RPBE met it. Trends between faces are barely tested. No measured case had a halogen, a precursor or a large ligand, or was on Mo or a silicide.", "No measured case had B, Si, P, a bare cluster or a C–C scission, and the error in an energy of formation grows with each atom.", "A random 162 steps were searched again on PET-MAD alone, about three times as hard and from another seed. In rev-vdW-DF2 its top was over 0.1 eV lower (about 14% of a typical barrier) in 24, and that much higher in 11. Only 10 of the lower ones were converged saddles that lead to the products, and those were at most 0.5 eV lower.", "As a test of the program alone, VASP made r²SCAN+rVV10 single points on the same structures for 1099 steps of smaller fragments without spin. Its barriers differed from our DFT code's by a mean 0.004 eV (0.6% of their mean size), and by at most 0.03."], "outcome": "The top is a saddle that was converged on DFT's forces, with a negative curvature along its mode. DFT relaxations from its two sides gave the structures before and after it. Those could stop at 0.05 eV/Å, so either may be a shelf and no true minimum.", "top_above_the_reactants_eV": {"rev-vdW-DF2": 0.72, "r²SCAN+rVV10": 0.74, "optB88-vdW": 0.71, "RPBE": 0.76, "range": "0.05 eV, 7% of their mean size (0.03 eV without RPBE)"}, "reaction_energy_eV": {"rev-vdW-DF2": -0.15, "r²SCAN+rVV10": -0.21, "optB88-vdW": -0.16, "RPBE": -0.06, "range": "0.15 eV, 103% of their mean size (0.06 eV without RPBE)", "signs": "agree"}, "rates": {"about": "By transition-state theory, at kT/h over the highest in free energy of the top and the two sides, with no tunnelling, diffusion or count of equivalent paths. Where two fragments meet, a constant is per site, and is to be multiplied by both coverages. The adsorbate's atoms vibrate harmonically on a rigid slab, with imaginary modes and those under 50 cm⁻¹ raised to that, which understates the entropy of what is loosely bound.", "°C": [200, 300, 400], "forward": {"rev-vdW-DF2_zero_point_change_to_the_top_eV": -0.03, "rev-vdW-DF2_prefactor_over_the_top_at_300_°C_per_s": "6.7e+12", "log10_rate_constant_per_s": {"rev-vdW-DF2": [5.4, 6.8, 7.7], "r²SCAN+rVV10": [5.2, 6.6, 7.5], "optB88-vdW": [5.5, 6.8, 7.7], "RPBE": [5.0, 6.4, 7.3], "range": [0.5, 0.4, 0.4], "range_without_RPBE": [0.3, 0.2, 0.2]}}, "backward": {"rev-vdW-DF2_zero_point_change_to_the_top_eV": -0.03, "rev-vdW-DF2_prefactor_over_the_top_at_300_°C_per_s": "8.1e+12", "log10_rate_constant_per_s": {"rev-vdW-DF2": [3.9, 5.5, 6.6], "r²SCAN+rVV10": [3.0, 4.8, 6.0], "optB88-vdW": [3.8, 5.5, 6.6], "RPBE": [4.4, 5.9, 7.0], "range": [1.4, 1.1, 1.0], "range_without_RPBE": [0.9, 0.7, 0.6]}}}, "in_rev-vdW-DF2": {"apart": {"B2*": "B to 3 Ir (×2)", "B*": "B to 3 Ir"}, "along_the_path": {"before": {"eV_against_the_top_on_the_structures_mesh": -0.73, "parting_B1–B2_Å": 1.68, "bonded": "B to 3 Ir (×2)"}, "top": {"eV_against_the_top_on_the_structures_mesh": 0.0, "parting_B1–B2_Å": 2.17, "bonded": "B to 3 Ir; B to 2 Ir"}, "after": {"eV_against_the_top_on_the_structures_mesh": -0.68, "parting_B1–B2_Å": 2.95, "bonded": "B to 3 Ir (×2)"}}, "at_the_top": {"bonds_to_the_slab_Å": {"B1–Ir(s)": [2.01, 2.04, 2.05], "B2–Ir(s)": [1.95, 1.97]}, "bader_charge_e": 0.79, "bader_charges_e": {"B1": 0.35, "B2": 0.44}, "work_function_eV": {"clean": 5.75, "with_it": 5.64}, "d_band_centre_of_the_bonded_atoms_when_clean_eV": -2.13, "largest_move_of_a_slab_atom_Å": 0.15, "wavenumbers_cm-1": "323i 420 490 575 608 628", "structure_Å": "B1 0.00 0.00 1.26; B2 0.80 -2.02 1.37; Ir(s) 1.52 -0.72 0.08; Ir(s) 0.03 1.67 0.09; Ir(s) -1.42 -0.82 0.09; Ir(s) -0.04 -3.22 0.09"}}, "run_times": ["a search for a fragment's poses with the learned potential PET-MAD (98 atoms): 115 s on 16 vCPUs (AMD EPYC).", "a search for a step's saddles with the learned potential PET-MAD (98 atoms): 776 s on 16 vCPUs (Intel Xeon).", "rev-vdW-DF2 search for a saddle and its ends in our DFT code, with the learned potential PET-MAD choosing the steps (98 atoms): 586 s on 16 vCPUs (AMD EPYC).", "rev-vdW-DF2 relaxation of a slab in our DFT code (96 atoms): 58 s on 16 vCPUs (AMD EPYC).", "rev-vdW-DF2 single point on a slab in our DFT code, with a search for lower electronic states, 3 runs (96 to 98 atoms): 31 to 656 s each on 16 vCPUs (AMD EPYC).", "r²SCAN+rVV10 single point on a slab in our DFT code, with a search for lower electronic states, 2 runs (96 to 98 atoms): 200 to 626 s each on 16 vCPUs (AMD EPYC, Intel Xeon).", "optB88-vdW single point on a slab in our DFT code, with a search for lower electronic states, 2 runs (96 to 98 atoms): 49 to 125 s each on 16 vCPUs (AMD EPYC, Intel Xeon).", "RPBE single point on a slab in our DFT code, with a search for lower electronic states, 2 runs (96 to 98 atoms): 59 to 163 s each on 16 vCPUs (AMD EPYC, Intel Xeon).", "searches for saddles and their ends with a learned potential, and not DFT (98 atoms): 9 s on one shared H100.", "rev-vdW-DF2 force constants of an adsorbate by finite differences in our DFT code (98 atoms): 240 s on 16 vCPUs (AMD EPYC)."]}